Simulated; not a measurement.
{"formula": "TaIrTe4", "space_group": "Cm", "property": "Bader charges", "method": {"name": "r²SCAN+rVV10, with Bader's analysis of the density", "program": "our DFT code", "known_error": "In our tests on over 100 crystals, our DFT code's and VASP's mean charges of an element differed by 0.01 e in the median, and by about 0.3 e at most, in perchlorates, where our DFT code's match a calculation with all the electrons."}, "notes": ["Sites are numbered by element in the order of the structure's list, and are given only where an element's atoms differ by 0.05 e or more.", "A Bader charge is not an oxidation state: in a salt it's usually smaller, and in an alloy it also counts how the atoms share the space.", "Our own script averages the atoms' charges, and gives any maximum of the density on a bond between two like atoms of a non-metal or metalloid to those atoms.", "Electrons between the atoms, as in an electride, count as an atom's unless the density has a maximum there.", "The values leave out spin–orbit coupling."], "caution": "The crystal's structure or ground state is in some doubt; see the notes after the results.", "values": {"mean_charges_e": {"Ir": -0.51, "Ta": 1.42, "Te": -0.23}, "charges_of_unlike_sites_e": {"Te1": -0.34, "Te2": -0.06, "Te3": -0.14, "Te4": -0.39}, "mean_basin_volumes_Å3": {"Ir": 19.4, "Ta": 14.7, "Te": 31.7}}, "structure": {"cell": {"a": 13.897, "b": 3.819, "c": 6.25, "beta": 103.97}, "sites": [["Ir", "2a", 0, 0, 0], ["Ta", "2a", 0.489, 0, 0.6137], ["Te", "2a", 0.0995, 0, 0.4322], ["Te", "2a", 0.3974, 0, 0.1462], ["Te", "2a", 0.6358, 0, 0.971], ["Te", "2a", 0.8486, 0, 0.6346]], "relaxed_in": "r²SCAN+rVV10", "starting_structure": "a calculated one from the Alexandria database"}, "ground_state": {"method": "r²SCAN+rVV10", "program": "our DFT code", "energy_above_hull_meV_per_atom": 9, "magnetic_order": "none"}, "notes_on_the_results": {"notes": ["The remaining notes are on the crystal's structure and ground state.", "The crystal lies 9 meV per atom above another structure of this formula, one from the Materials Project in space group Pmn2_1."]}, "run_times": {"this_property": ["Our DFT code, r²SCAN+rVV10 single point with Bader charges (6 atoms, 600 k-points): 20 s on 16 vCPUs (AMD EPYC)."]}}